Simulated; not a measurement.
{"defect": "Ga in place of Si", "place": "1.0 Å into the amorphous SiO₂ from interface 2, GaN(1-100) under SiO₂", "stack": "SiO₂ on GaN(1-100)", "series": ["Ga on the Si site of amorphous SiO₂ in a stack of SiO₂ on GaN(1-100), by its depth at interface 2, GaN(1-100) under SiO₂"], "model": "The clean cell has 269 atoms and is 12.7 × 10.4 Å in the plane. It repeats 13 Å of GaN and 12 Å of amorphous SiO₂, with no vacuum. In the plane the GaN has r²SCAN's lattice constant (a = 3.184 Å). The film is one small, fully bonded network of about 2.2 g/cm³, which stands in for the glass. Each face has seven Ga–O and seven N–Si bonds to the film. The cell is one of 48 networks that were annealed by switching bonds under a model of springs, with four H atoms on chosen sorts of site. The learned potential PET-MAD relaxed the lowest, and r²SCAN chose among eight for a low energy, a clean gap, a small field in the channel and a usual density. The cell was aged until 47 anneals and pushes with PET-MAD proposed nothing that r²SCAN put 0.01 eV lower. r²SCAN then relaxed its atoms and its period. A real interface has many local structures, and this is only one.", "method": "Plane-wave PAW DFT in our DFT code, with waves that fade out about a cutoff of 510 eV and end at 561, the one k-point (¼, ¼, ¼) and 0.01 eV of Gaussian smearing. The meta-GGA r²SCAN and the screened hybrid HSE06 each relaxed all the atoms, at a fixed lattice. The learned potential PET-MAD, which knows no charge, relaxed 50 starts near this site and proposed 13 forms. Rough neutral single points, and then the relaxed states' orbitals, suggested which charges could be stable with the Fermi level between about -1.2 and 4.8 eV on HSE06's scale below. No charge past ±4 was tried, nor past ±2 in a cell that differs from the clean one only by an O atom or an added H. r²SCAN relaxed the likeliest forms, and some that were built by rule, with the charge +3, +2, +1, 0 or −1. In each charge that it held, it also relaxed any new form among the lowest two that another learned potential found from those forms and 32 or more distortions. That search had two rounds, whose starts and forms are counted together, repeats included. The second had more and other distortions, and handed up to twice as many forms to r²SCAN. HSE06 relaxed the lowest of them and further starts, with the charge +1, 0 or −1. Each charge's lowest state was then solved again, in every functional, with a free spin and a search for lower electronic states. A charge counts only if it stays at the defect. Its periodic images are removed by this study's own solution of Komsa and Pasquarello's model, with a Gaussian charge and a fitted dipole between layers of calculated permittivity, lined up at the far atoms. As a check, HSE06 relaxed each state again in a cell of twice the area, without that search. A layer's band edges are calculated apart, in the same functional on a k-mesh, and lined up by the potential at its inner atoms. They are the bulk material's, and lack a thin layer's confinement, though a monolayer's are those of the lone sheet. A crystal's have r²SCAN's shift from spin–orbit coupling, which nothing else has, and a glass's lie in the tails of its bands. No energy has vibrations or temperature.", "known_errors": "Against 10 measured levels of dangling bonds at Si and SiC under SiO₂, HSE06 was 0.58 eV off on average (28% of the gap). That failed our check, as it did no better between like cases than predicting no change. On Si its +1/0 levels were on average 0.31 eV too low (28%), and its 0/−1 levels 0.13 eV too high (12%). On SiC those of a C adatom over a second-layer C, which may not be the measured centre, were 2.01 eV too high (62%). On the hollow site, which was tried afterwards, its +1/0 level was 0.43 eV too low (13%), and its 0/−1 level 0.92 eV too high (28%). Against 46 measured levels of main-group defects in bulk crystals, placed in the middle of such stacks' channels, HSE06 gave a value for 43, and was 0.13 eV off on average (7% of the gap). That missed our marks, but beat predicting no change between like cases. Against 24 measured levels of transition metals placed likewise, HSE06 was 0.18 eV off on average (13% of the gap). That passed our check. Against 9 measured levels in insulators, which are less surely assigned, HSE06 gave a value for 7, and was 0.54 eV off on average (8% of the insulator's calculated gap), mostly too low. That missed our marks, but beat predicting no change between like cases. Against 36 measured valence offsets at insulators, HSE06 was 0.73 eV off on average (36% of their size), mostly too low. That missed our marks, but beat predicting no change between like cases. HSE06's isotropic hyperfine couplings were a median of 22% from 9 measured ones. That missed our marks, but beat predicting no change between like cases. A 4×4 k-mesh moved r²SCAN's formation energies of seven defects by up to 0.03 eV (about 1%) in a stack on Si that is 12 Å wide, and a Si vacancy's by 0.18 eV (about 5%) in one of 11 Å. The search for forms had one round unless the method says two, and it can miss a lower one, above all in a glass. After one round, a harder search put some charge over 0.1 eV lower in r²SCAN in 18 of 70 random defects, by 0.55 eV on average (19% of those formation energies) and up to 1.3. After two, a third round did so in 8 of 50 others, by 0.47 eV on average (23% of those formation energies) and up to 1.0. A state with fewer than two unpaired electrons had our DFT code's light search for lower electronic states, and its standard one lowered none of 180 such states. In 139 defects, VASP's r²SCAN levels on the same structures differed by 0.02 eV on average (0.8% of the first layer's HSE06 gap).", "notes": ["In HSE06's charge +1 the stack's own anions have bonded to each other (O206–O210), which takes two holes. A level that makes such a bond may be the stack's own, and the search reaches it beside only some defects.", "The defect may have further levels in its own layer's wider gap, since a charge whose orbital lies in the bands of GaN can't be kept on it here."], "conventions": "Edges, levels and orbitals count from each functional's own valence edge of GaN, where that layer comes nearest to the defect. A formation energy has the Fermi level there, and exchanges atoms with α-Ga and Si. A solid element has its r²SCAN structure, a dense k-mesh, and no spin unless it's Cr, Mn, Fe, Co or Ni. A hybrid's energy for a metal is a doubtful zero, as the program often warned there of an unstable state, and its search lowered Co and Ni by 0.1 to 0.3 eV an atom. Atoms keep their numbers in the clean stack. The near atoms' places count from the defect's centre, with z across the layers. Each is at its periodic image nearest that, so a bond may cross the cell's edge. An IAO charge is an atom's charge in our DFT code's intrinsic atomic orbitals. A distortion includes any shift of whole layers against each other, which so small a cell can exaggerate.", "the_site_in_the_clean_stack_in_HSE06": {"atoms": [{"atom": "Si195", "bonds_angstrom": ["O 1.593", "O 1.599", "O 1.638", "N 1.781"], "bond_angles_degrees": [100.8, 104.8, 106.9, 110.5, 113.6, 120.1], "iao_charge": 1.73}]}, "band_edges_eV": {"HSE06": {"GaN": {"valence": 0.0, "conduction": 3.21}, "amorphous SiO₂": {"valence": -1.24, "conduction": 6.23}}, "HISS": {"GaN": {"valence": 0.0, "conduction": 4.06}, "amorphous SiO₂": {"valence": -1.47, "conduction": 7.07}}, "TASK": {"GaN": {"valence": 0.0, "conduction": 3.11}, "amorphous SiO₂": {"valence": -1.05, "conduction": 7.44}}, "r²SCAN": {"GaN": {"valence": 0.0, "conduction": 2.36}, "amorphous SiO₂": {"valence": -0.96, "conduction": 5.41}}, "G₀W₀ from HSE06, in the bulk crystal, on HSE06's scale, with no like correction to the defect's levels": {"known_error": "G₀W₀'s edges aren't shown to be better than the hybrids'. It has no vertex terms or vibrations, its gap of Si is 1.41 eV, or 26% over the 1.12 measured at room temperature, and a start from r²SCAN made seven crystals' gaps 6 to 15% narrower.", "GaN": {"valence": -0.8, "conduction": 3.11}}}, "lowest held charges as the Fermi level rises through the gap of GaN": {"HSE06": ["+1", "0", "−1"], "HISS": ["+1", "0", "−1"], "TASK": ["0", "−1"], "r²SCAN": ["0", "−1"]}, "charge_transition_levels": [{"charges": "+1/0", "eV": {"HSE06": 0.58, "HISS": 0.81, "TASK": -0.29, "r²SCAN": -0.2}, "against GaN": {"in the gap": ["HSE06", "HISS"], "under the valence edge": ["TASK", "r²SCAN"]}, "in_HSE06": {"both_charges_can_be_the_lowest": true, "note": "The two charges differ in their bonds, so the distortion and any relaxation energy include that rebonding, which may have a barrier.", "from the edges of GaN, eV": {"over_valence": 0.58, "under_conduction": 2.63}, "from the edges of amorphous SiO₂, eV": {"over_valence": 1.82, "under_conduction": 5.65}, "eV in a cell of twice the area": 0.63}}, {"charges": "0/−1", "eV": {"HSE06": 1.14, "HISS": 1.49, "TASK": 0.56, "r²SCAN": 0.65}, "against GaN": {"in the gap": ["HSE06", "HISS", "TASK", "r²SCAN"]}, "in_HSE06": {"both_charges_can_be_the_lowest": true, "mass_weighted_distortion_angstrom_root_u": 4.1, "from the edges of GaN, eV": {"over_valence": 1.14, "under_conduction": 2.07}, "from the edges of amorphous SiO₂, eV": {"over_valence": 2.38, "under_conduction": 5.09}, "at the fixed atoms of charge 0": {"vertical_level_eV": 2.65, "relaxation_energy_eV": 1.5}, "at the fixed atoms of charge −1": {"vertical_level_eV": 0.16, "relaxation_energy_eV": 0.99}, "eV in a cell of twice the area": 1.1}}], "U = E(q+1) + E(q−1) − 2E(q), in eV, by q": {"0": {"HSE06": 0.57, "HISS": 0.68, "TASK": 0.84, "r²SCAN": 0.86}}, "charge_states": [{"charge": "+1", "formation_energy_eV": {"HSE06": 4.48, "HISS": 4.48, "r²SCAN": 5.12}, "in_HSE06": {"net_spin_moment_mu_B": 0, "atoms": [{"atom": "Ga270", "bonds_angstrom": {"O230": 1.735, "O268": 1.799, "N11": 1.917, "O206": 2.026}, "bond_angles_degrees": [91.0, 91.2, 102.3, 106.0, 108.3, 144.3], "iao_charge": 1.16}], "new_bonds_angstrom": {"N11–Ga270": 1.92, "O206–O210": 1.45, "O206–Ga270": 2.03, "O230–Ga270": 1.73, "O268–Ga270": 1.8}, "largest_move_of_a_host_atom_angstrom": {"within 5 Å": 0.8, "beyond": 0.31}, "included_correction_for_periodic_images_eV": 0.14, "near_atoms_angstrom": {"Ga270": [-0.08, -0.14, -0.03], "O230": [-1.62, 0.53, -0.47], "O268": [1.47, -0.78, -0.68], "O206": [0.71, 1.71, 0.16], "N11": [-0.25, -0.71, 1.79], "O210": [2.13, 1.5, 0.34], "Si197": [2.66, -0.16, 0.16], "Ga22": [1.26, -0.04, 2.78], "Ga5": [-0.19, 2.61, 1.76], "Si186": [-3.16, 0.35, -0.05], "Ga21": [-1.86, 0.01, 2.61], "Ga9": [-0.29, -2.63, 1.8], "N12": [2.83, -0.63, 1.82], "O220": [-0.59, -3.46, 0.2], "O233": [-1.98, -2.11, -2.13], "N24": [1.26, 1.92, 2.82], "N23": [-1.82, 1.98, 2.54]}}, "change of HSE06's formation energy in a cell of twice the area, eV": -0.07, "higher_forms_without_the_electronic_search": {"r²SCAN": [{"eV_higher": 0.36, "net_spin_moment_mu_B": 0, "new_bonds_angstrom": {"N11–Ga270": 2.0, "O206–Ga270": 1.81, "O230–Ga270": 1.76, "O268–Ga270": 1.8}}]}}, {"charge": "0", "formation_energy_eV": {"HSE06": 5.06, "HISS": 5.29, "r²SCAN": 4.92}, "in_HSE06": {"net_spin_moment_mu_B": 1, "atoms": [{"atom": "Ga270", "bonds_angstrom": {"O230": 1.742, "O268": 1.791, "O206": 1.924, "N11": 1.941}, "bond_angles_degrees": [90.9, 104.2, 107.1, 108.0, 108.3, 135.5], "iao_charge": 1.15}, {"atom": "O206", "bonds_angstrom": {"Ga5": 1.877, "Ga270": 1.924}, "bond_angles_degrees": [113.6], "iao_charge": -0.43, "iao_charge_in_the_clean_stack": -0.86}], "new_bonds_angstrom": {"N11–Ga270": 1.94, "O206–Ga270": 1.92, "O230–Ga270": 1.74, "O268–Ga270": 1.79}, "largest_move_of_a_host_atom_angstrom": {"within 5 Å": 0.48, "beyond": 0.17}, "hirshfeld_spins": {"O206": 0.76, "O210": 0.14}, "hyperfine_couplings_MHz": [{"atom": "O206", "isotope": "O-17", "isotropic": -56.9, "principal_values": [-309.1, 68.6, 70.0]}, {"atom": "O210", "isotope": "O-17", "isotropic": -61.3, "principal_values": [-114.2, -34.9, -34.7]}, {"atom": "Ga5", "isotope": "Ga-69", "isotropic": -87.9, "principal_values": [-91.5, -87.1, -85.0]}, {"atom": "Ga270", "isotope": "Ga-69", "isotropic": -54.5, "principal_values": [-58.4, -53.0, -52.1]}], "localised_orbitals": [{"eV": 2.11, "spin": "down", "filling": 0.0, "share_on_the_near_atoms": 0.95, "largest_shares": {"O206": 0.7, "O210": 0.14}}], "included_correction_for_periodic_images_eV": 0.0, "near_atoms_angstrom": {"Ga270": [0.0, 0.0, 0.0], "O230": [-1.63, 0.18, -0.6], "O268": [1.53, -0.69, -0.63], "O206": [0.21, 1.91, 0.09], "N11": [-0.23, -0.67, 1.81], "Si197": [2.75, -0.05, 0.18], "O210": [2.49, 1.53, 0.35], "Ga22": [1.3, -0.01, 2.76], "Si186": [-3.13, 0.26, -0.07], "Ga9": [-0.28, -2.59, 1.78], "Ga5": [-0.22, 2.64, 1.76], "Ga21": [-1.84, 0.02, 2.61], "N12": [2.87, -0.65, 1.84], "O220": [-0.59, -3.44, 0.2], "N24": [1.26, 1.94, 2.79], "O233": [-2.02, -2.21, -2.17], "N23": [-1.84, 1.98, 2.59]}}, "change of HSE06's formation energy in a cell of twice the area, eV": -0.02, "higher_forms_without_the_electronic_search": {"r²SCAN": [{"eV_higher": 0.26, "net_spin_moment_mu_B": 1, "new_bonds_angstrom": {"O206–Ga270": 1.74, "O230–Ga270": 1.77, "O268–Ga270": 1.77}}]}}, {"charge": "−1", "formation_energy_eV": {"HSE06": 6.21, "HISS": 6.78, "r²SCAN": 5.57}, "in_HSE06": {"net_spin_moment_mu_B": 0, "atoms": [{"atom": "Ga270", "bonds_angstrom": {"O230": 1.762, "O206": 1.793, "O268": 1.813, "N11": 2.029}, "bond_angles_degrees": [93.7, 102.1, 106.2, 113.3, 115.4, 123.9], "iao_charge": 1.12}], "new_bonds_angstrom": {"N11–Ga270": 2.03, "O206–Ga270": 1.79, "O230–Ga270": 1.76, "O268–Ga270": 1.81}, "largest_move_of_a_host_atom_angstrom": {"within 5 Å": 0.32, "beyond": 0.08}, "localised_orbitals": [{"eV": 0.64, "spin": "both", "filling": 1.0, "share_on_the_near_atoms": 0.9, "largest_shares": {"O206": 0.61}}], "included_correction_for_periodic_images_eV": 0.14, "near_atoms_angstrom": {"Ga270": [0.02, 0.23, 0.01], "O230": [-1.6, -0.23, -0.53], "O268": [1.54, -0.54, -0.59], "N11": [-0.21, -0.63, 1.83], "O206": [0.03, 2.02, 0.07], "Si197": [2.83, -0.01, 0.18], "Ga22": [1.31, 0.0, 2.76], "Si186": [-3.06, 0.16, -0.08], "Ga9": [-0.28, -2.53, 1.75], "Ga5": [-0.24, 2.63, 1.7], "Ga21": [-1.82, 0.02, 2.61], "O210": [2.94, 1.56, 0.33], "O220": [-0.6, -3.42, 0.2], "N12": [2.89, -0.64, 1.86], "N24": [1.28, 1.95, 2.78], "N23": [-1.85, 1.98, 2.62], "O233": [-2.05, -2.34, -2.2]}}, "change of HSE06's formation energy in a cell of twice the area, eV": -0.07}], "to_add_to_HSE06's_formation_energies_eV": {"with Si from amorphous SiO₂ that is in equilibrium with the element O": -8.58}, "charges_tried_and_not_held": {"r²SCAN": {"+3": "a hole lay in the stack's own filled states, wholly or in part", "+2": "the charge or a change of bonds went elsewhere in the stack"}}, "agreement_of_the_functionals": {"formation_energies_of_one_sign": "3 of 3"}, "run_times": ["r²SCAN relaxation in our DFT code (269 atoms): 61 s on 16 vCPUs (AMD EPYC).", "search of the defect's forms with the learned potential PET-MAD, 2 runs (269 atoms): 188 to 200 s each on 16 vCPUs (AMD EPYC, Intel Xeon).", "r²SCAN single point with a search for lower states in our DFT code (269 atoms): 144 s on 16 vCPUs (AMD EPYC).", "r²SCAN rough single points on the proposed forms in our DFT code, 4 runs (269 atoms): 103 to 213 s each on 16 vCPUs (AMD EPYC 9755, Intel Xeon 6975P-C).", "r²SCAN relaxation in our DFT code, 25 runs (269 atoms): 11 to 39 s each on one H100.", "relaxations with a learned potential, and not DFT, 6 runs (269 atoms): 8 to 16 s each on one shared H100.", "r²SCAN single point with a search for lower states in our DFT code, 6 runs (269 atoms): 13 to 26 s each on one H100.", "HSE06 relaxation in our DFT code (269 atoms): 459 s on 16 vCPUs (AMD EPYC).", "HSE06 single point with a search for lower states in our DFT code (269 atoms): 43 s on one H200.", "HSE06 relaxation in our DFT code, 6 runs (269 to 538 atoms): 17 to 87 s each on one H100.", "HSE06 single point with a search for lower states in our DFT code, 5 runs (269 atoms): 43 to 96 s each on one H100.", "HISS single point with a search for lower states in our DFT code, 3 runs (269 atoms): 58 to 69 s each on one H100.", "HISS single point with a search for lower states in our DFT code (269 atoms): 66 s on one H200.", "TASK single point with a search for lower states in our DFT code, 3 runs (269 atoms): 13 to 17 s each on one H100.", "TASK single point with a search for lower states in our DFT code (269 atoms): 142 s on 16 vCPUs (AMD EPYC).", "HSE06 relaxation in our DFT code (538 atoms): 42 s on one H200."]}